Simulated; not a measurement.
{"formula": "CaZnCoF6", "space_group": "P-31c", "property": "lattice thermal conductivity", "of": {"temperature_K": 600}, "method": {"name": "the phonons' Boltzmann equation with three-phonon, four-phonon and isotope scattering but none by spins, and wave-like tunnelling between branches, on forces from r²SCAN+U", "program": "The DFT code, phono3py 4.13 and FourPhonon 1.3, with our own scripts for the force constants", "known_error": "In our tests near 300 K, some in PBEsol, crystals that were too anharmonic for this method or had imaginary modes came out at 0.3 to 4 times the measured value."}, "notes": ["The crystal is taken as perfectly ordered, and any mixing of its elements on one kind of site, as in a solid solution, would usually lower the conductivity, and greatly if their masses differ widely.", "The forces are those of the ferromagnetic state that was calculated, at 0 K. Heat that the spins carry is left out, and so is their scattering of phonons. That scattering would lower the lattice's part, above all where the spins are disordered. In our test at 300 K, MnF₂, MnO and MnTe, and NiO and Fe₂O₃ with a U, came out at 0.7 to 1.4 times their measured conductivities, but Cr₂O₃ at 3.4 times.", "Wavevectors q are in the reciprocal axes of the conventional cell.", "The remaining notes are on the crystal's structure and ground state.", "In our tests on five chlorides and bromides, the gap in r²SCAN with a U was up to 1.5 eV too narrow. We have tested no fluoride, whose gap may be several eV too narrow.", "r²SCAN+U can choose the wrong magnetic order, or give one to a crystal that really has none."], "caution": "Some of these results are doubtful; see the notes after them.", "values": {"conductivity_W_per_m_K": null}, "structure": {"cell": {"a": 5.285, "c": 9.688}, "sites": [["Ca", "2b", 0, 0, 0], ["Zn", "2c", "1/3", "2/3", 0.25], ["Co", "2d", "2/3", "1/3", 0.25], ["F", "12i", -0.0019, 0.3484, 0.6376]], "relaxed_in": "r²SCAN+U (U = 2.3 eV on Co)", "starting_structure": "a calculated one from the Alexandria database"}, "ground_state": {"method": "r²SCAN+U", "program": "dft", "energy_above_hull_meV_per_atom": 22, "magnetic_order": "ferromagnetic", "kind_of_order_is_decided_in_this_method": false}, "notes_on_the_results": {"notes": ["The conductivity isn't settled, since in displacements as large as thermal motion's at 600 K the cubic forces are 34.1% of the harmonic ones, and we trust force constants of the lattice at rest only up to 30%. Its phonons' widths are on average 6.5% of their frequencies. The fitted force constants give no imaginary phonon.", "The solution itself came to 2.75 W/(m K), as a mean over directions. That and the figures below may be far off, and count as no values. In our tests, crystals that were too anharmonic mostly came out at 0.4 to 0.9 times their measured conductivities, but CuI at 4 times. The force constants were fitted to the forces in 78 randomly displaced supercells, with Born charges found by perturbation theory with PBEsol+U, on the crystal as relaxed in that, with a U of 3.32 eV on Co.", "By direction, the solution came to 3.01 W/(m K) in the plane of a and b, and 2.23 along c.", "The heat capacity is 3.06 MJ/(m³ K). In displacements as large as classical thermal motion's, the cubic forces are 34% of the harmonic ones. The strongest bonds set that figure, which says little of a loosely held atom. Over all the modes, most of which carry little heat, the phonons' widths are on average 6.5% of their frequencies. Four-phonon collisions make 16% of the scattering of those that carry the heat.", "Half of the heat is carried by phonons below 60 cm⁻¹, and nine tenths below 190, in a spectrum that reaches 492. Half is carried by free paths of over 10 nm, in modes that hold 0.94% of the heat capacity. Half is carried by phonons that are faster than 2.6 km/s, and half by those that live longer than 3.1 ps. These medians follow whichever modes still carry the heat, so more scattering can raise them.", "By frequency, in steps of 25 cm⁻¹ from zero, the shares of the heat are 13, 28, 20, 12, 7, 4, 4, 4, 2 and 2%, with 5% above 250. By branch, counted from the lowest at each wavevector, the first 6 carry 23, 19, 20, 3, 5 and 3%, and the other 48 together 27%.", "These are the 8 modes with the largest shares of the heat on this mesh of 405 wavevectors, each with its number of equivalent wavevectors, its frequency, speed and lifetime, and their joint share: branch 3 at q = (1/9, 0, 0), ×6, 47 cm⁻¹, 5.7 km/s, 8.8 ps, 6.8%; branch 1 at q = (1/9, 0, 1/5), ×12, 24 cm⁻¹, 2.6 km/s, 24 ps, 6.5%; branch 2 at q = (1/9, 0, 1/5), ×12, 32 cm⁻¹, 3.3 km/s, 11 ps, 4.6%; branch 3 at q = (1/9, 0, 1/5), ×12, 60 cm⁻¹, 5.1 km/s, 4.0 ps, 4.2%; branch 1 at q = (1/9, 0, 0), ×6, 21 cm⁻¹, 2.5 km/s, 24 ps, 3.7%; branch 2 at q = (1/9, 0, 0), ×6, 28 cm⁻¹, 3.4 km/s, 13 ps, 3.6%; branch 3 at q = (0, 0, 1/5), ×2, 32 cm⁻¹, 4.5 km/s, 16 ps, 2.4%; branch 1 at q = (1/9, 0, 2/5), ×12, 37 cm⁻¹, 2.7 km/s, 8.5 ps, 2.0%. The modes nearest Γ also stand for the longer waves that the mesh misses, so their shares, and those of the lowest frequencies, depend on the mesh. The four-phonon rates are sampled at random, so the lifetime and share of a mode that is scattered mostly that way can be far off.", "It would be 15% higher without four-phonon scattering, the same with one isotope of each element, and the same by relaxation times, which treat every collision as resisting the flow. Tunnelling between modes gives 26% of it, or 0.73 W/(m K), which is left out of the shares of the heat above. Our own correction for the longest sound waves, which phono3py's mesh samples poorly, gives 10% of the conductivity. In grains of 100 nm, whose walls scatter every phonon, it is 2.40 W/(m K), or 87% as much. That includes 0.73 W/(m K) of tunnelling, which was calculated again with the walls' scattering added to the modes' widths. Of the heat in those grains, tunnelling aside, half is carried below 69 cm⁻¹ and nine tenths below 205, and the lowest three branches carry 55%. With tunnelling, the conductivity within such a grain is 2.62 W/(m K) along a, 2.62 along b and 1.96 along c. Tunnelling isn't calculated again for the mean values without four-phonon scattering and with one isotope of each element, but is held at 0.73 W/(m K).", "By the fitted force constants, the lowest optical mode at Γ is 91 cm⁻¹, moving the atoms mostly perpendicular to c, with 45% of its kinetic energy on F, 30% on Zn and 25% on Co; and the lowest mode of the waves that double the cell, at M, is 52 cm⁻¹, with 27% of its kinetic energy on Zn, 26% on Ca, 24% on F and 23% on Co. A mode can be low because its atoms are heavy, so these shares needn't show which atom is held most loosely.", "At 600 K its phonons are strongly damped. Heat then also shifts their frequencies, which is left out, and can change the value by a third or more.", "A separate calculation of its harmonic spectrum, by frozen waves, found no imaginary mode at its own wavevectors.", "The remaining notes are on the crystal's structure and ground state.", "The magnetic order is undecided, since the lowest states are too close to rank with confidence."]}, "run_times": {"this_property": ["Drawing of randomly displaced supercells: 3 s on 4 vCPUs (AMD EPYC).", "r²SCAN+U single point, 82 runs (spin-polarised): from 17 s (54 atoms, 6 k-points) to 85 s (90 atoms, 2×2×2 k-mesh) on 16 vCPUs (AMD EPYC), summing to 55 min.", "PBEsol+U single point, 5 runs (18 atoms, spin-polarised): from 8 s (48 k-points) to 26 s (196 k-points) on 4 vCPUs (AMD EPYC), summing to 62 s.", "PBEsol+U search for the lowest filling of the orbitals, 2 runs (18 atoms, 12 k-points, spin-polarised, light settings): 6 to 46 s each on 4 vCPUs (AMD EPYC).", "PBEsol+U relaxation (18 atoms, 48 k-points, spin-polarised, 5 steps): 20 s on 4 vCPUs (AMD EPYC).", "PBEsol+U single point with band energies (18 atoms, 196 k-points, bands at 53 k-points, spin-polarised): 16 s on 16 vCPUs (AMD EPYC).", "PBEsol+U single point with band energies (18 atoms, 196 k-points, bands at 9 k-points, spin-polarised): 25 s on 4 vCPUs (AMD EPYC).", "PBEsol+U DFPT permittivity and Born charges with their ground state (18 atoms, 48 k-points, spin-polarised): 95 s on 16 vCPUs (AMD EPYC).", "phono3py and FourPhonon, phonon Boltzmann transport with three-phonon scattering and randomly sampled four-phonon processes, after a fit of force constants to given forces (18 atoms, 405 three-phonon q-points): 4.5 min on 16 vCPUs (AMD EPYC).", "Together these used 17 vCPU-hours."]}}